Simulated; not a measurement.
{"formula": "Sc2Au3Al5", "space_group": "Cmc2_1", "property": "orbital make-up of the electronic states", "method": {"name": "r²SCAN, with Löwdin's projections of the states", "program": "our DFT code", "known_error": "In our tests on 61 crystals, our DFT code and VASP agreed within 0.05 eV on a centre and 1 point on a share nine times in ten, but another choice of orbitals often changes a share by 10 to 60% of itself, and typically moves a centre by 0.1 eV, or by 0.3 for an early metal's d and 0.7 for a metal's p."}, "notes": ["Our DFT code projects the states on free atoms' orbitals, made orthogonal by Löwdin's method, and our own script averages over energy, so counts and shares are approximate.", "A shell's centre is the mean energy of the middle 80% of its filled states, over all its element's atoms, and its marks are the means around their 10% and 90% points. Its count includes its share of the bonds, so a formally empty shell has one too.", "Energies are from the Fermi level, and states are counted down to −12 eV, or −17 for Sc 3d and Al 3p. A shell may have gaps between its marks, so its centre is a mean and needn't be a level. Weight in a distant band can pull a mark far out, and the centre too.", "Densities of states are of both spins, and are converged to about 5%, except beside narrow peaks and in dips. Those at the Fermi level are averaged over about 0.1 eV, so beside a steep edge they take in its tail.", "The rest of the states lies in shells that aren't named, such as most elements' outer s, or in no orbital, as between the atoms. Most metals' empty p shells aren't projected on, so their neighbours' counts and shares take in part of that weight.", "The d shell of Sc is wide enough to take in part of the neighbours' states, so its weight in the filled states and at the Fermi level can be too high.", "These states are calculated without spin–orbit coupling, which would split Au 5d."], "structure": {"cell": {"a": 4.21, "b": 24.583, "c": 6.856}, "sites": [["Sc", "4a", 0, 0.0192, 0], ["Sc", "4a", 0, 0.3259, 0.0226], ["Au", "4a", 0, 0.1076, 0.7469], ["Au", "4a", 0, 0.2738, 0.546], ["Au", "4a", 0, 0.4516, 0.7746], ["Al", "4a", 0, 0.1009, 0.3643], ["Al", "4a", 0, 0.2068, 0.8368], ["Al", "4a", 0, 0.2087, 0.2487], ["Al", "4a", 0, 0.3792, 0.4935], ["Al", "4a", 0, 0.4476, 0.1591]], "relaxed_in": "r²SCAN", "starting_structure": "a calculated one from the Alexandria database"}, "values": {"filled_shells": {"Sc 3d": {"electrons_per_atom": 1.9, "centre_eV": -1.97, "lower_mark_eV": -6.3, "upper_mark_eV": -0.3}, "Au 5d": {"electrons_per_atom": 9.5, "centre_eV": -6.06, "lower_mark_eV": -7.1, "upper_mark_eV": -4.8}, "Al 3p": {"electrons_per_atom": 2.4, "centre_eV": -3.59, "lower_mark_eV": -7.8, "upper_mark_eV": -0.7}}, "states_at_the_fermi_level_per_eV_per_atom": 0.28, "mean_states_per_eV_per_atom_in_ranges_from_the_fermi_level": {"−1.5 to 0 eV": 0.45, "−0.3 to 0 eV": 0.36, "0 to 0.3 eV": 0.25, "0 to 1.5 eV": 0.42}, "shares_at_the_fermi_level_percent": {"Sc 3d": 41, "Al 3p": 35, "Au 5d": 5, "the rest": 19}, "states_at_the_fermi_level_per_eV_per_atom_of_its_element": {"Sc 3d": 0.57, "Au 5d": 0.047, "Al 3p": 0.2}}, "ground_state": {"method": "r²SCAN", "program": "our DFT code", "energy_above_hull_meV_per_atom": 0, "magnetic_order": "none"}, "notes_on_the_results": {"notes": ["Within 1.5 eV of the Fermi level the density of states, per eV and atom and averaged over about 0.1 eV, is highest (0.86) at +1.30 eV. Within 1.5 eV of the Fermi level it is lowest (0.15) at +0.75 eV."]}, "run_times": {"this_property": ["Our DFT code, r²SCAN single point with density of states (20 atoms, 405 k-points, 2,560-point k-mesh for the density of states): 3.5 min on 16 vCPUs (AMD EPYC)."]}}